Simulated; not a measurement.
{"series": "on hydroxylated α-Al₂O₃(0001), with 15.3 bridging OH per nm²: SiH₂L₂ binds at O–H and loses L as HL", "what_changes": "the ligand L", "about": "These values are gathered from the members' own records, and the series may have further members that aren't given here. A pair of members is compared in the methods that have both. The methods disagree on it if two put it in opposite orders, each by more than any stated margin, and it's otherwise too close to tell if one is within that margin. Signs are counted likewise. A percentage is null where the mean size is within the margin. Agreement between methods doesn't show that they're right.", "quantities": [{"quantity": "the barrier from the lowest earlier minimum on the surface to the saddle, in eV", "methods_and_checks": ["Plane-wave PAW DFT on slabs in the DFT code, with no zero-point terms. A learned potential proposed the structures, r²SCAN+rVV10 converged them, and any other method is a single point on those. This sort of step missed our check against measurements. Against 4 measured apparent activation energies, of silanes with silica's OH and of water with Al–CH₃, with zero-point terms added, r²SCAN+rVV10 was off by 0.27 eV on average (31% of their mean size), and too low in 2. On the same structures the error was 0.26 eV (30%) in HSE06-D3(BJ), 0.28 eV (33%) in rev-vdW-DF2, 0.48 eV (56%) in RPBE. Of 5 differences over 0.3 eV between those cases, r²SCAN+rVV10 had the right sign in 3, and was off by 0.45 eV (55%) on average. One reference was measured in supercritical CO₂, and one is our slope through two measured rates. No barrier of a metal precursor, or on a nitride, was checked. As a rough test of energies, one molecule's ligand exchanges in r²SCAN+rVV10 released this share of a whole cycle's measured heat, which includes the film's condensation: 72% for Al₂O₃. RPBE has no dispersion term, so can put a state that dispersion binds, as it does a large adsorbed molecule, far too high. The methods' agreement is therefore also counted without it."], "members": [{"member": "Cl", "note": "Its own record lists a doubt. Its largest rise ends at a product far above its lowest.", "r²SCAN+rVV10": 0.32, "HSE06-D3(BJ)": 0.34, "rev-vdW-DF2": 0.31, "RPBE": 0.87, "ωB97M-V": 0.41}, {"member": "I", "note": "Only a part of the step has a saddle."}, {"member": "NEt₂", "r²SCAN+rVV10": 0.62, "HSE06-D3(BJ)": 0.59, "rev-vdW-DF2": 0.55, "RPBE": 1.3, "ωB97M-V": 0.77}, {"member": "NHtBu", "note": "Its own record lists a doubt.", "r²SCAN+rVV10": 1.01, "HSE06-D3(BJ)": 0.99, "rev-vdW-DF2": 0.91, "RPBE": 1.25, "ωB97M-V": 1.17}], "agreement": {"margin": 0.03, "all methods but RPBE": {"on_each_member's_sign": {"agree": 3, "disagree": 0}, "on_each_pair's_order": {"agree": 3, "disagree": 0}}, "all methods": {"on_each_member's_sign": {"agree": 3, "disagree": 0}, "on_each_pair's_order": {"agree": 2, "disagree": 1}}, "HSE06-D3(BJ) against r²SCAN+rVV10": {"on_each_member's_sign": {"agree": 3, "disagree": 0}, "on_each_pair's_order": {"agree": 3, "disagree": 0}, "mean_difference": -0.01, "mean_absolute_difference_as_percent_of_the_mean_size": 3.6, "mean_absolute_difference_in_changes_between_members_as_percent_of_their_mean_size": 7.2}, "rev-vdW-DF2 against r²SCAN+rVV10": {"on_each_member's_sign": {"agree": 3, "disagree": 0}, "on_each_pair's_order": {"agree": 3, "disagree": 0}, "mean_difference": -0.06, "mean_absolute_difference_as_percent_of_the_mean_size": 9.2, "mean_absolute_difference_in_changes_between_members_as_percent_of_their_mean_size": 13.0}, "ωB97M-V against r²SCAN+rVV10": {"on_each_member's_sign": {"agree": 3, "disagree": 0}, "on_each_pair's_order": {"agree": 3, "disagree": 0}, "mean_difference": 0.133, "mean_absolute_difference_as_percent_of_the_mean_size": 20.5, "mean_absolute_difference_in_changes_between_members_as_percent_of_their_mean_size": 10.1}, "RPBE against r²SCAN+rVV10": {"on_each_member's_sign": {"agree": 3, "disagree": 0}, "on_each_pair's_order": {"agree": 2, "disagree": 1}, "mean_difference": 0.49, "mean_absolute_difference_as_percent_of_the_mean_size": 75.4, "mean_absolute_difference_in_changes_between_members_as_percent_of_their_mean_size": 63.8}}}, {"quantity": "the largest rise on the whole way from the reactants to the products, any desorption included, in eV", "methods_and_checks": ["Plane-wave PAW DFT on slabs in the DFT code, with no zero-point terms. A learned potential proposed the structures, r²SCAN+rVV10 converged them, and any other method is a single point on those. This sort of step missed our check against measurements. Against 4 measured apparent activation energies, of silanes with silica's OH and of water with Al–CH₃, with zero-point terms added, r²SCAN+rVV10 was off by 0.27 eV on average (31% of their mean size), and too low in 2. On the same structures the error was 0.26 eV (30%) in HSE06-D3(BJ), 0.28 eV (33%) in rev-vdW-DF2, 0.48 eV (56%) in RPBE. Of 5 differences over 0.3 eV between those cases, r²SCAN+rVV10 had the right sign in 3, and was off by 0.45 eV (55%) on average. One reference was measured in supercritical CO₂, and one is our slope through two measured rates. No barrier of a metal precursor, or on a nitride, was checked. As a rough test of energies, one molecule's ligand exchanges in r²SCAN+rVV10 released this share of a whole cycle's measured heat, which includes the film's condensation: 72% for Al₂O₃. RPBE has no dispersion term, so can put a state that dispersion binds, as it does a large adsorbed molecule, far too high. The methods' agreement is therefore also counted without it."], "members": [{"member": "Cl", "note": "Its own record lists a doubt. Its largest rise ends at a product far above its lowest.", "r²SCAN+rVV10": 0.67, "HSE06-D3(BJ)": 0.67, "rev-vdW-DF2": 0.62, "RPBE": 1.04, "ωB97M-V": 0.6}, {"member": "I", "note": "Its own record lists a doubt. Its barrier is out of a deeper well, in which a bond has already changed.", "r²SCAN+rVV10": 0.76, "HSE06-D3(BJ)": 0.93, "rev-vdW-DF2": 0.66, "RPBE": 0.71, "ωB97M-V": 0.71}, {"member": "NEt₂", "r²SCAN+rVV10": 0.62, "HSE06-D3(BJ)": 0.63, "rev-vdW-DF2": 0.55, "RPBE": 1.69, "ωB97M-V": 0.77}, {"member": "NHtBu", "note": "Its own record lists a doubt.", "r²SCAN+rVV10": 1.01, "HSE06-D3(BJ)": 0.99, "rev-vdW-DF2": 0.91, "RPBE": 1.69, "ωB97M-V": 1.17}], "agreement": {"margin": 0.03, "all methods but RPBE": {"on_each_member's_sign": {"agree": 4, "disagree": 0}, "on_each_pair's_order": {"agree": 4, "disagree": 2}}, "all methods": {"on_each_member's_sign": {"agree": 4, "disagree": 0}, "on_each_pair's_order": {"agree": 2, "disagree": 3, "too_close_to_tell": 1}}, "HSE06-D3(BJ) against r²SCAN+rVV10": {"on_each_member's_sign": {"agree": 4, "disagree": 0}, "on_each_pair's_order": {"agree": 6, "disagree": 0}, "mean_difference": 0.04, "mean_absolute_difference_as_percent_of_the_mean_size": 6.5, "mean_absolute_difference_in_changes_between_members_as_percent_of_their_mean_size": 46.0}, "rev-vdW-DF2 against r²SCAN+rVV10": {"on_each_member's_sign": {"agree": 4, "disagree": 0}, "on_each_pair's_order": {"agree": 6, "disagree": 0}, "mean_difference": -0.08, "mean_absolute_difference_as_percent_of_the_mean_size": 10.5, "mean_absolute_difference_in_changes_between_members_as_percent_of_their_mean_size": 14.3}, "ωB97M-V against r²SCAN+rVV10": {"on_each_member's_sign": {"agree": 4, "disagree": 0}, "on_each_pair's_order": {"agree": 4, "disagree": 2}, "mean_difference": 0.0475, "mean_absolute_difference_as_percent_of_the_mean_size": 14.1, "mean_absolute_difference_in_changes_between_members_as_percent_of_their_mean_size": 70.6}, "RPBE against r²SCAN+rVV10": {"on_each_member's_sign": {"agree": 4, "disagree": 0}, "on_each_pair's_order": {"agree": 2, "disagree": 3, "too_close_to_tell": 1}, "mean_difference": 0.517, "mean_absolute_difference_as_percent_of_the_mean_size": 70.9, "mean_absolute_difference_in_changes_between_members_as_percent_of_their_mean_size": 291.3}}}, {"quantity": "the saddle's energy from the gas, in eV", "methods_and_checks": ["Plane-wave PAW DFT on slabs in the DFT code, with no zero-point terms. A learned potential proposed the structures, r²SCAN+rVV10 converged them, and any other method is a single point on those. This sort of step missed our check against measurements. Against 4 measured apparent activation energies, of silanes with silica's OH and of water with Al–CH₃, with zero-point terms added, r²SCAN+rVV10 was off by 0.27 eV on average (31% of their mean size), and too low in 2. On the same structures the error was 0.26 eV (30%) in HSE06-D3(BJ), 0.28 eV (33%) in rev-vdW-DF2, 0.48 eV (56%) in RPBE. Of 5 differences over 0.3 eV between those cases, r²SCAN+rVV10 had the right sign in 3, and was off by 0.45 eV (55%) on average. One reference was measured in supercritical CO₂, and one is our slope through two measured rates. No barrier of a metal precursor, or on a nitride, was checked. As a rough test of energies, one molecule's ligand exchanges in r²SCAN+rVV10 released this share of a whole cycle's measured heat, which includes the film's condensation: 72% for Al₂O₃. RPBE has no dispersion term, so can put a state that dispersion binds, as it does a large adsorbed molecule, far too high. The methods' agreement is therefore also counted without it."], "members": [{"member": "Cl", "note": "Its own record lists a doubt. Its largest rise ends at a product far above its lowest.", "r²SCAN+rVV10": -0.24, "HSE06-D3(BJ)": -0.39, "rev-vdW-DF2": -0.2, "RPBE": 1.04, "ωB97M-V": -0.14}, {"member": "I", "note": "Only a part of the step has a saddle."}, {"member": "NEt₂", "r²SCAN+rVV10": -0.17, "HSE06-D3(BJ)": -0.31, "rev-vdW-DF2": -0.13, "RPBE": 1.69, "ωB97M-V": -0.09}, {"member": "NHtBu", "note": "Its own record lists a doubt.", "r²SCAN+rVV10": -0.08, "HSE06-D3(BJ)": -0.22, "rev-vdW-DF2": -0.05, "RPBE": 1.69, "ωB97M-V": 0.01}], "agreement": {"margin": 0.03, "all methods but RPBE": {"on_each_member's_sign": {"agree": 2, "disagree": 0, "too_close_to_tell": 1}, "on_each_pair's_order": {"agree": 3, "disagree": 0}}, "all methods": {"on_each_member's_sign": {"agree": 0, "disagree": 3}, "on_each_pair's_order": {"agree": 2, "disagree": 0, "too_close_to_tell": 1}}, "HSE06-D3(BJ) against r²SCAN+rVV10": {"on_each_member's_sign": {"agree": 3, "disagree": 0}, "on_each_pair's_order": {"agree": 3, "disagree": 0}, "mean_difference": -0.143, "mean_absolute_difference_as_percent_of_the_mean_size": 87.8, "mean_absolute_difference_in_changes_between_members_as_percent_of_their_mean_size": 6.3}, "rev-vdW-DF2 against r²SCAN+rVV10": {"on_each_member's_sign": {"agree": 3, "disagree": 0}, "on_each_pair's_order": {"agree": 3, "disagree": 0}, "mean_difference": 0.0367, "mean_absolute_difference_as_percent_of_the_mean_size": 22.4, "mean_absolute_difference_in_changes_between_members_as_percent_of_their_mean_size": 6.3}, "ωB97M-V against r²SCAN+rVV10": {"on_each_member's_sign": {"agree": 2, "disagree": 0, "too_close_to_tell": 1}, "on_each_pair's_order": {"agree": 3, "disagree": 0}, "mean_difference": 0.09, "mean_absolute_difference_as_percent_of_the_mean_size": 55.1, "mean_absolute_difference_in_changes_between_members_as_percent_of_their_mean_size": 12.5}, "RPBE against r²SCAN+rVV10": {"on_each_member's_sign": {"agree": 0, "disagree": 3}, "on_each_pair's_order": {"agree": 2, "disagree": 0, "too_close_to_tell": 1}, "mean_difference": 1.64, "mean_absolute_difference_as_percent_of_the_mean_size": 1002.0, "mean_absolute_difference_in_changes_between_members_as_percent_of_their_mean_size": 362.5}}}, {"quantity": "the adsorption energy, in eV", "methods_and_checks": ["Plane-wave PAW DFT on slabs in the DFT code, with no zero-point terms. A learned potential proposed the structures, r²SCAN+rVV10 converged them, and any other method is a single point on those. This sort of step missed our check against measurements. Against 4 measured apparent activation energies, of silanes with silica's OH and of water with Al–CH₃, with zero-point terms added, r²SCAN+rVV10 was off by 0.27 eV on average (31% of their mean size), and too low in 2. On the same structures the error was 0.26 eV (30%) in HSE06-D3(BJ), 0.28 eV (33%) in rev-vdW-DF2, 0.48 eV (56%) in RPBE. Of 5 differences over 0.3 eV between those cases, r²SCAN+rVV10 had the right sign in 3, and was off by 0.45 eV (55%) on average. One reference was measured in supercritical CO₂, and one is our slope through two measured rates. No barrier of a metal precursor, or on a nitride, was checked. As a rough test of energies, one molecule's ligand exchanges in r²SCAN+rVV10 released this share of a whole cycle's measured heat, which includes the film's condensation: 72% for Al₂O₃. RPBE has no dispersion term, so can put a state that dispersion binds, as it does a large adsorbed molecule, far too high. The methods' agreement is therefore also counted without it."], "members": [{"member": "Cl", "note": "Its own record lists a doubt. In its adsorbed state a bond of the surface's own has already changed. Its largest rise ends at a product far above its lowest.", "r²SCAN+rVV10": -0.57, "HSE06-D3(BJ)": -0.74, "rev-vdW-DF2": -0.52, "RPBE": 0.47, "ωB97M-V": -0.55}, {"member": "I", "note": "Its own record lists a doubt. Its barrier is out of a deeper well, in which a bond has already changed.", "r²SCAN+rVV10": -0.75, "HSE06-D3(BJ)": -1.02, "rev-vdW-DF2": -0.64, "RPBE": 0.46, "ωB97M-V": -0.73}, {"member": "NEt₂", "r²SCAN+rVV10": -0.8, "HSE06-D3(BJ)": -0.9, "rev-vdW-DF2": -0.68, "RPBE": 0.39, "ωB97M-V": -0.86}, {"member": "NHtBu", "note": "Its own record lists a doubt.", "r²SCAN+rVV10": -1.09, "HSE06-D3(BJ)": -1.21, "rev-vdW-DF2": -0.96, "RPBE": 0.43, "ωB97M-V": -1.16}], "agreement": {"margin": 0.03, "all methods but RPBE": {"on_each_member's_sign": {"agree": 4, "disagree": 0}, "on_each_pair's_order": {"agree": 5, "disagree": 1}}, "all methods": {"on_each_member's_sign": {"agree": 0, "disagree": 4}, "on_each_pair's_order": {"agree": 2, "disagree": 2, "too_close_to_tell": 2}}, "HSE06-D3(BJ) against r²SCAN+rVV10": {"on_each_member's_sign": {"agree": 4, "disagree": 0}, "on_each_pair's_order": {"agree": 5, "disagree": 1}, "mean_difference": -0.165, "mean_absolute_difference_as_percent_of_the_mean_size": 20.6, "mean_absolute_difference_in_changes_between_members_as_percent_of_their_mean_size": 34.8}, "rev-vdW-DF2 against r²SCAN+rVV10": {"on_each_member's_sign": {"agree": 4, "disagree": 0}, "on_each_pair's_order": {"agree": 6, "disagree": 0}, "mean_difference": 0.103, "mean_absolute_difference_as_percent_of_the_mean_size": 12.8, "mean_absolute_difference_in_changes_between_members_as_percent_of_their_mean_size": 15.5}, "ωB97M-V against r²SCAN+rVV10": {"on_each_member's_sign": {"agree": 4, "disagree": 0}, "on_each_pair's_order": {"agree": 6, "disagree": 0}, "mean_difference": -0.0225, "mean_absolute_difference_as_percent_of_the_mean_size": 5.3, "mean_absolute_difference_in_changes_between_members_as_percent_of_their_mean_size": 21.7}, "RPBE against r²SCAN+rVV10": {"on_each_member's_sign": {"agree": 0, "disagree": 4}, "on_each_pair's_order": {"agree": 3, "disagree": 1, "too_close_to_tell": 2}, "mean_difference": 1.24, "mean_absolute_difference_as_percent_of_the_mean_size": 154.5, "mean_absolute_difference_in_changes_between_members_as_percent_of_their_mean_size": 90.7}}}, {"quantity": "the reaction energy, in eV", "methods_and_checks": ["Plane-wave PAW DFT on slabs in the DFT code, with no zero-point terms. A learned potential proposed the structures, r²SCAN+rVV10 converged them, and any other method is a single point on those. This sort of step missed our check against measurements. Against 4 measured apparent activation energies, of silanes with silica's OH and of water with Al–CH₃, with zero-point terms added, r²SCAN+rVV10 was off by 0.27 eV on average (31% of their mean size), and too low in 2. On the same structures the error was 0.26 eV (30%) in HSE06-D3(BJ), 0.28 eV (33%) in rev-vdW-DF2, 0.48 eV (56%) in RPBE. Of 5 differences over 0.3 eV between those cases, r²SCAN+rVV10 had the right sign in 3, and was off by 0.45 eV (55%) on average. One reference was measured in supercritical CO₂, and one is our slope through two measured rates. No barrier of a metal precursor, or on a nitride, was checked. As a rough test of energies, one molecule's ligand exchanges in r²SCAN+rVV10 released this share of a whole cycle's measured heat, which includes the film's condensation: 72% for Al₂O₃. RPBE has no dispersion term, so can put a state that dispersion binds, as it does a large adsorbed molecule, far too high. The methods' agreement is therefore also counted without it."], "members": [{"member": "Cl", "note": "Its own record lists a doubt. Its largest rise ends at a product far above its lowest.", "r²SCAN+rVV10": -0.42, "HSE06-D3(BJ)": -0.52, "rev-vdW-DF2": -0.38, "RPBE": 0.22, "ωB97M-V": -0.48}, {"member": "I", "note": "Its own record lists a doubt. Its barrier is out of a deeper well, in which a bond has already changed.", "r²SCAN+rVV10": -0.55, "HSE06-D3(BJ)": -0.69, "rev-vdW-DF2": -0.5, "RPBE": 0.24, "ωB97M-V": -0.64}, {"member": "NEt₂", "r²SCAN+rVV10": -1.12, "HSE06-D3(BJ)": -1.21, "rev-vdW-DF2": -1.01, "RPBE": -0.28, "ωB97M-V": -1.15}, {"member": "NHtBu", "note": "Its own record lists a doubt.", "r²SCAN+rVV10": -1.05, "HSE06-D3(BJ)": -1.17, "rev-vdW-DF2": -0.98, "RPBE": -0.31, "ωB97M-V": -1.08}], "agreement": {"margin": 0.03, "all methods but RPBE": {"on_each_member's_sign": {"agree": 4, "disagree": 0}, "on_each_pair's_order": {"agree": 5, "disagree": 0, "too_close_to_tell": 1}}, "all methods": {"on_each_member's_sign": {"agree": 2, "disagree": 2}, "on_each_pair's_order": {"agree": 4, "disagree": 0, "too_close_to_tell": 2}}, "HSE06-D3(BJ) against r²SCAN+rVV10": {"on_each_member's_sign": {"agree": 4, "disagree": 0}, "on_each_pair's_order": {"agree": 6, "disagree": 0}, "mean_difference": -0.112, "mean_absolute_difference_as_percent_of_the_mean_size": 14.3, "mean_absolute_difference_in_changes_between_members_as_percent_of_their_mean_size": 6.5}, "rev-vdW-DF2 against r²SCAN+rVV10": {"on_each_member's_sign": {"agree": 4, "disagree": 0}, "on_each_pair's_order": {"agree": 5, "disagree": 0, "too_close_to_tell": 1}, "mean_difference": 0.0675, "mean_absolute_difference_as_percent_of_the_mean_size": 8.6, "mean_absolute_difference_in_changes_between_members_as_percent_of_their_mean_size": 8.8}, "ωB97M-V against r²SCAN+rVV10": {"on_each_member's_sign": {"agree": 4, "disagree": 0}, "on_each_pair's_order": {"agree": 6, "disagree": 0}, "mean_difference": -0.0525, "mean_absolute_difference_as_percent_of_the_mean_size": 6.7, "mean_absolute_difference_in_changes_between_members_as_percent_of_their_mean_size": 8.1}, "RPBE against r²SCAN+rVV10": {"on_each_member's_sign": {"agree": 2, "disagree": 2}, "on_each_pair's_order": {"agree": 4, "disagree": 0, "too_close_to_tell": 2}, "mean_difference": 0.753, "mean_absolute_difference_as_percent_of_the_mean_size": 95.9, "mean_absolute_difference_in_changes_between_members_as_percent_of_their_mean_size": 25.0}}}]}